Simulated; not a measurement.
{"formula": "SrMoO4", "space_group": "I4_1/a", "property": "point defect", "of": {"defect": "La on Sr's site"}, "method": {"name": "r²SCAN supercell at one k-point, searched from several starting structures in PBEsol, corrected for its size, and set against HSE06's band edges", "program": "VASP 6.6.1, with our DFT code for the band edges and the permittivity, and pydefect 0.10.1 for the correction", "known_error": "Twenty donors' levels were 0.15 eV from measured ones on average, but the seven deeper than 0.1 eV were 0.4 off and the worst 1.4; formation energies were 0.5 eV off for Schottky and Frenkel pairs, nearly all in halides, and a like calculation of neutral oxygen vacancies was 0.8 eV off."}, "notes": ["Charges from +1 to −1 were calculated, in a supercell of 60 atoms whose images lie 10.4 Å apart. There, at one mean-value k-point, away from Γ, VASP relaxed eight defect structures with PBEsol, and then, with r²SCAN, the best at each charge that the defect held. A relaxation stops, often at its first step in the second functional, once it is predicted to gain under 4 meV more in the first or 8 meV in the second, and that gain is counted. One that runs out of steps may have up to 50 meV left. The size correction (after Kumagai and Oba) uses a static permittivity of 7.9 to 9.9 by axis.", "Where La has a partly filled d or f shell, its levels are less sure, since r²SCAN misplaces such a shell.", "Only the nearest neighbours are listed, so longer bonds may be left out. In such a compound of Mo, HSE06's gap may be too wide as well as too narrow, and the levels' depths err with it. The edges' error also passes into the formation energies of charged states, and of those with a shallow or localised carrier.", "The remaining notes are on the crystal's structure and ground state.", "In a wide-gap oxide of Ti, V, Nb, Ta, Mo or W, the gap in r²SCAN is typically 0 to 15% below the measured edge of absorption, by our tests."], "caution": "The crystal's structure or ground state is in some doubt; see the notes after the results.", "values": {"host_band_gap_eV": 5.25, "stable_charges": [1, 0], "further_charges_may_be_stable": true, "transition_levels": [{"charges": "+1/0", "above_valence_band_eV": 4.01, "below_conduction_band_eV": 1.23, "kind": "electron localised at the defect"}], "formation_energy_with_fermi_level_at_valence_band_top_eV": {"+1": -4.01, "0": 0.0}, "formation_energy_with_fermi_level_in_mid_gap_eV": -1.39, "growth_for_these_energies": {"favours_the_defect": "most", "chemical_potentials_from_elements_at_0_K_eV": {"La": -5.41, "Sr": -4.56}, "in_equilibrium_with": ["solid MoO₂ from the Materials Project", "solid La₂MoO₆ from the Materials Project"]}, "unpaired_electrons": {"+1": 0, "0": 1}, "capture_of_a_carrier": {"charge_before": 0, "captures": "hole", "zero_phonon_line_eV": 4.01, "relaxation_energy_eV": 0.96, "mean_phonon_energy_meV": 82, "huang_rhys_factor": 11.6, "classical_barrier_to_nonradiative_capture_eV": 2.44, "emission_peak_if_radiative_eV": 3.05, "emission_width_at_300_K_eV": 0.69}}, "structure": {"origin_choice": 2, "cell": {"a": 5.411, "c": 11.984}, "sites": [["Sr", "4a", 0, 0.25, 0.125], ["Mo", "4b", 0, 0.25, 0.625], ["O", "16f", 0.1379, 0.0137, 0.7065]], "relaxed_in": "r²SCAN", "starting_structure": "a measured one from the Crystallography Open Database"}, "ground_state": {"method": "r²SCAN", "program": "our DFT code", "energy_above_hull_meV_per_atom": 0, "magnetic_order": "none"}, "notes_on_the_results": {"notes": ["Aligned by the mean electrostatic potential, HSE06's valence-band top lies 0.71 eV below r²SCAN's, and its conduction-band bottom 0.38 eV above r²SCAN's, whose gap is 4.15 eV with the supercell's settings. Unless it is said below, a deep level stays put while those edges move, so its depth changes by that edge's shift.", "At the level (+1/0) the electron is localised on a single Mo (one with 4 O neighbours). Its energy is taken from the orbital that it fills, in the distorted cell with that orbital empty, since r²SCAN would spread it out, and moves with the conduction-band bottom from r²SCAN to HSE06. It isn't known whether the defect can turn negative, since no starting structure put a second electron into the first one's distortion.", "At a charge of +1, it has 8 O at 2.52 Å, where Sr had 8 O at 2.58 to 2.61 Å. At a charge of 0 the defect has the localised electron. 69% of its orbital is on one Mo, with 21% in all on three O nearby. The Mo's 4 bonds to O, of 1.77 to 1.80 Å, lengthen by 0.06 Å.", "At a charge of 0 the defect can capture a hole from the valence-band top, which frees 4.01 eV. The atoms then move, by 1.8 amu^½ Å in mass-weighted distance, and give 0.96 eV to phonons, so the emission peaks at 3.05 eV. Of that relaxation, 0.32 eV is the correction for the cell's size, mostly for the ions' polarisation beyond it. The motion and its forces are only those within the cell. By the forces that set off that motion, the phonons' mean energy is 82 meV, and so the Huang–Rhys factor is 12. That makes the band 0.66 eV wide at half its height in the cold, and 0.69 eV at 300 K. The two states' parabolas cross 2.4 eV up, which is the classical barrier to capture without light. Any error in HSE06's gap passes into these energies. Stiff modes rule the phonons' mean energy, so the Huang–Rhys factor is a lower bound. The hole is taken from its band's edge, though by this method it first traps itself in this crystal, by 0.53 eV, which would lower the zero-phonon line by as much. In our tests in GaN, this method's emission peaks were 0.15 to 0.9 eV too low.", "By this method an electron also traps itself in the perfect crystal, by 0.76 eV, so no more than the rest of its depth binds it to the defect.", "O₂ is taken as no richer than at 1000 K and 1 bar, and all else is at 0 K. With the Fermi level less than 4.01 eV above the valence-band top its energy is below zero, so it would form until it had pushed the Fermi level back.", "The remaining notes are on the crystal's structure and ground state.", "Learned potentials relaxed some other structures of this formula and put them higher, and DFT didn't calculate them, so one may still be lower."]}, "run_times": {"this_property": ["Our DFT code, r²SCAN single point (12 atoms, 75 k-points): 3 s on 4 vCPUs (AMD EPYC).", "Our DFT code, HSE06 single point with band energies (12 atoms, 32 k-points, bands at 1 k-point): 15 s on 16 vCPUs (AMD EPYC).", "Our DFT code, r²SCAN single point with band energies (12 atoms, 128 k-points, bands at 4 k-points): 11 s on 4 vCPUs (AMD EPYC).", "Our DFT code, r²SCAN DFPT Γ-point phonons, permittivity and Born charges with their ground state (12 atoms, 75 k-points, 75-point k-mesh for the density and further k-points of its own for the field's response): 11 s on 16 vCPUs (AMD EPYC).", "pydefect, finite-size charge corrections, 12 runs: 2 s each on 4 vCPUs (Intel Xeon), summing to 24 s.", "Its runs, timed or not, include those on the perfect crystal, and any on an element, but not those behind its hull of competing phases."]}}